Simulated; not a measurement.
{"formula": "RhSn", "space_group": "P2_13", "property": "plasma frequency and Fermi velocity", "method": {"name": "r²SCAN", "program": "The DFT code and BoltzTraP2 26.3.1", "known_error": "In our tests on 28 metals, its plasma frequencies missed the measured ones by 13% in the median and were mostly too high, most of all in the magnets Fe and FeSn, at 1.7 and 2.6 times the measured."}, "notes": ["BoltzTraP2 interpolated the bands from 238 irreducible k-points. The sums over the Fermi surface are at 300 K, without spin–orbit coupling. The plasma frequency is Drude's, unscreened. All electrons are taken to have one mean free path λ, which isn't calculated. Correlations that make electrons heavier are left out.", "The remaining notes are on the crystal's structure and ground state.", "A real form can lie above another if it is made at high pressure or temperature. DFT can also misrank two forms, as r²SCAN puts rutile above anatase, and hcp Co above bcc."], "caution": "The crystal's structure or ground state is in some doubt; see the notes after the results.", "values": {"plasma_frequency_eV": 1.88, "rms_fermi_velocity_1e5_m_per_s": 3.2, "resistivity_times_mean_free_path_1e-16_ohm_m2": 46.8}, "structure": {"cell": {"a": 5.154}, "sites": [["Rh", "4a", 0.1055, 0.1055, 0.1055], ["Sn", "4a", 0.4101, 0.4101, 0.4101]], "relaxed_in": "r²SCAN", "starting_structure": "a measured one from the Crystallography Open Database"}, "ground_state": {"method": "r²SCAN", "program": "dft", "energy_above_hull_meV_per_atom": 27, "magnetic_order": "none"}, "notes_on_the_results": {"notes": ["The remaining notes are on the crystal's structure and ground state.", "The crystal lies 27 meV per atom above another structure of this formula, one built by analogy with a form of RhGe, in space group Pnma."]}, "run_times": {"this_property": ["r²SCAN single point with band energies, 2 runs (8 atoms, 432 k-points): 20 s (bands at 45 k-points) and 28 s (bands at 90 k-points) on 4 vCPUs (AMD EPYC).", "r²SCAN single point with band energies, 3 runs (8 atoms, 432 k-points): from 12 s (bands at 238 k-points) to 17 s (bands at 320 k-points) on 16 vCPUs (AMD EPYC), summing to 44 s.", "BoltzTraP2, band interpolation and Boltzmann transport, 3 runs (8 atoms, 4 bands): from 2 s (45 irreducible k-points) to 3 s (238 irreducible k-points) on 4 vCPUs (AMD EPYC), summing to 8 s.", "Together these used 15 vCPU-minutes."]}}